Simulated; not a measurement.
{"formula": "U3Cu3Sb4", "space_group": "I-43d", "property": "band gap", "method": {"name": "HSE06, without phonons or spin–orbit coupling", "program": "dft", "known_error": "We have no test on such magnets, and in our tests on four magnetic dioxides of actinides HSE06 missed the measured gap by 0.3 eV on average."}, "notes": ["Whether the gap is direct is judged in the zone of the magnetic cell, which is twice as large as the crystal's primitive cell and folds its bands.", "HSE06 with spin–orbit coupling isn't set up here for magnets.", "Spin–orbit coupling, which is left out, splits a partly filled f shell, and may change this gap markedly.", "The remaining notes are on the crystal's structure and ground state.", "A partly filled 5f shell has several states in r²SCAN, and a calculation can end in one that is up to 0.1 eV per atom above the lowest, with another gap and another ranking of the magnetic orders. In our tests, r²SCAN's volumes for metals with moments on uranium ran from 4% too small to 7% too large.", "DFT can miss strong correlation in the 5f bands of uranium, so the real states at the Fermi level may be quite different.", "r²SCAN can give a metal moments that are too large, or that the real one lacks, and can choose the wrong order."], "caution": "The crystal's structure or ground state is in some doubt; see the notes after the results.", "values": {"band_gap_eV": 0.35, "gap_type": "indirect", "least_direct_gap_eV": 0.49, "band_gap_with_spin_orbit_eV": null}, "structure": {"cell": {"a": 9.698}, "sites": [["U", "12a", 0.375, 0, 0.25], ["Cu", "12b", 0.875, 0, 0.25], ["Sb", "16c", 0.0806, 0.0806, 0.0806]], "relaxed_in": "r²SCAN", "starting_structure": "a calculated one from the Materials Project"}, "ground_state": {"method": "r²SCAN", "program": "dft", "energy_above_hull_meV_per_atom": 0, "band_gap_eV": 0.0, "band_gap_with_spin_orbit_eV": 0.0, "magnetic_order": "antiferromagnetic", "kind_of_order_is_decided_in_this_method": false}, "notes_on_the_results": {"notes": ["The remaining notes are on the crystal's structure and ground state.", "The ground state's moments on uranium are the spins alone, without the orbital moments that spin–orbit coupling brings. The real moments on uranium, and their order, may be quite different, and in many such metals they vanish.", "The magnetic order is undecided, since the lowest states are too close to rank with confidence.", "In its magnetic order, a distortion shifts atoms by up to 0.05 Å, which is averaged out in the structure that is given.", "The ground state's bands, in r²SCAN, touch or overlap only slightly, and that functional can close a real gap.", "Spin–orbit coupling takes the ground state's density of states at the Fermi level from 0.05 to 0.12 per eV per atom."]}, "run_times": {"this_property": ["HSE06 single point with band energies, with its SCF unconverged, 2 runs (40 atoms, 4 k-points, bands at 6 k-points, spin-polarised): 6.5 to 11 min each on 32 vCPUs (AMD EPYC).", "PBEsol+U single point, with its SCF unconverged, 2 runs (40 atoms, 4 k-points, spin-polarised): 16 min each on 4 vCPUs (AMD EPYC).", "PBEsol+U single point (40 atoms, 4 k-points, spin-polarised): 21 min on 16 vCPUs (AMD EPYC).", "PBEsol+U search for the lowest filling of the orbitals, with its SCF unconverged (40 atoms, 4 k-points, spin-polarised, light settings): 6.6 min on 4 vCPUs (AMD EPYC).", "HSE06 single point with band energies, 2 runs (40 atoms, 4 k-points, spin-polarised): 1.7 h (bands at 8 k-points) and 1.7 h (bands at 6 k-points) on 32 vCPUs (AMD EPYC).", "Together these used 126 vCPU-hours."]}}